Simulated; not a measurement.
{"formula": "PdPtCuAl", "space_group": "Pmmm", "property": "relaxed structure and formation energy", "method": {"name": "r²SCAN", "program": "our DFT code", "known_error": "On alloys and other crystals with few anions or none in our tests, it missed measured formation enthalpies by 0.05 eV per atom and volumes by 1.5% on average. Its competing phases and elements may have used one too. Put on one zero, their energies agreed within 0.13 meV per atom in nine of ten, but about one magnetic run in fifty ended in another state."}, "notes": ["A learned potential took the relaxation's first steps, and DFT finished it. No distortion of lower symmetry was looked for, except any that an order of spins or orbitals brings, so the crystal may be unstable against one.", "The values with spin–orbit coupling rest on a further run, with no atom moved. All the others leave it out. In our tests on six compounds, our DFT code and VASP differed by 0.01 eV per atom on average in the coupling's effect on the formation energy.", "The hull is built from a list of measured and predicted phases of these elements, in the same method. Most of those were relaxed by a learned potential and then loosely by DFT, which in a few left the potential's cell as it was.", "In our tests the cohesive energies of 22 transition metals missed by 0.4 eV per atom on average, and a compound carries its elements' errors in proportion.", "The states at the Fermi level are averaged over about 0.1 eV.", "The formation energy is relative to fcc Pd (ferromagnetic in r²SCAN, unlike the real metal; the moments lower that metal by about 10 meV per Pd atom), fcc Pt, fcc Cu and fcc Al.", "Our list of phases has no other structure of this formula, so none was compared."], "values": {"formation_energy_eV_per_atom": -0.692, "energy_above_hull_meV_per_atom": 7, "cohesive_energy_eV_per_atom": 5.01, "band_gap_eV": 0.0, "states_at_fermi_level_per_eV_per_atom": 0.16, "unenhanced_sommerfeld_coefficient_mJ_per_K2_per_mol_of_atoms": 0.38, "density_g_per_cm3": 11.92, "volume_Å3_per_atom": 13.66, "magnetic_order": "none", "formation_energy_with_spin_orbit_eV_per_atom": -0.677, "band_gap_with_spin_orbit_eV": 0.0, "states_at_fermi_level_with_spin_orbit_per_eV_per_atom": 0.17, "dimensions_of_bonding": 3, "is_polar": false, "nearest_neighbours_Å": {"Pd–Cu": 2.63, "Pt–Al": 2.63}, "neighbours": {"Pd": "4 Cu at 2.63 Å, 4 Al at 2.64 Å and 4 Pt at 2.81 Å [cuboctahedron]", "Pt": "4 Al at 2.63 Å, 4 Cu at 2.64 Å and 4 Pd at 2.81 Å [cuboctahedron]", "Cu": "4 Pd at 2.63 Å, 4 Pt at 2.64 Å and 4 Al at 2.81 Å [cuboctahedron]", "Al": "4 Pt at 2.63 Å, 4 Pd at 2.64 Å and 4 Cu at 2.81 Å [cuboctahedron]"}, "shortest_distances_of_other_pairs_Å": {"Pd–Pd": 3.45, "Pt–Pt": 3.45, "Cu–Cu": 3.45, "Al–Al": 3.45}, "lowest_mixture_of_other_formulas": [{"formula": "Pd2CuAl", "space_group": "I4/mmm", "share_of_atoms": 0.5, "formation_energy_eV_per_atom": -0.64, "structure_is_from": "OQMD"}, {"formula": "Pt2CuAl", "space_group": "I4/mmm", "share_of_atoms": 0.5, "formation_energy_eV_per_atom": -0.758, "structure_is_from": "Alexandria"}], "energy_above_that_mixture_meV_per_atom": 7}, "structure": {"cell": {"a": 3.455, "b": 3.957, "c": 3.996}, "sites": [["Pd", "1a", 0, 0, 0], ["Pt", "1g", 0, 0.5, 0.5], ["Cu", "1f", 0.5, 0.5, 0], ["Al", "1d", 0.5, 0, 0.5]], "relaxed_in": "r²SCAN", "before_relaxation": {"source": "a calculated one from the Alexandria database", "space_group": "Pmmm", "cell": {"a": 3.491, "b": 3.995, "c": 4.037}, "sites": [["Pd", "1a", 0, 0, 0], ["Pt", "1g", 0, 0.5, 0.5], ["Cu", "1f", 0.5, 0.5, 0], ["Al", "1d", 0.5, 0, 0.5]]}}, "notes_on_the_results": {"notes": ["No lower state came from starting with parallel spins.", "Its electrons could fill whole bands, but these overlap the next by at least 1.50 eV."]}, "run_times": {"relaxation_and_ground_state": ["The learned potential PET-MAD, first guess at the structure, which DFT may not use (4 atoms): 14 s on 4 vCPUs (AMD EPYC).", "Our DFT code, r²SCAN single point, 4 runs (4 atoms): from 7 s (160 k-points, spin-polarised) to 17 s (560 k-points, spin-polarised, light settings) on 4 vCPUs, summing to 43 s.", "Our DFT code, r²SCAN relaxation (4 atoms, 672 k-points, 6 steps): 14 s on 4 vCPUs (AMD EPYC).", "Our DFT code, r²SCAN relaxation (4 atoms, 3,696 k-points, 6 steps): 19 s on 16 vCPUs (AMD EPYC).", "Our DFT code, r²SCAN single point with band energies (4 atoms, 784 k-points, bands at 608 k-points): 17 s on 4 vCPUs (AMD EPYC).", "Our DFT code, r²SCAN single point with density of states (4 atoms, 2,662 k-points): 24 s on 4 vCPUs (AMD EPYC).", "Our DFT code, r²SCAN+SOC single point with density of states (4 atoms, 2,662 k-points): 31 s on 16 vCPUs (AMD EPYC).", "Together these used 21 vCPU-minutes."]}}